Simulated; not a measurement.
{"formula": "Y2NCl3", "space_group": "Pbcn", "property": "elastic stiffness", "method": {"name": "r²SCAN, from the stresses under strains of about 1% with the atoms relaxed, at 0 K", "program": "dft", "known_error": "In our tests of r²SCAN on semiconductors and insulators without moments, the bulk modulus was typically 6% from the measured one (167 crystals), and the shear modulus 4%, mostly too high (57)."}, "notes": ["The constants are the independent ones, in Voigt's notation, with x along a and y in the plane of a and b.", "The first three moduli are a polycrystal's, as Hill's means of Reuss's and Voigt's bounds, and they give the sound speeds and the Debye temperature. The hydrostatic bulk modulus is a single crystal's, in the limit of zero pressure. The minimum conductivity is Cahill's estimate of what vibrations alone would carry in the same solid fully disordered, at high temperature, and isn't the crystal's.", "An elastically stable crystal can still have unstable vibrations.", "The remaining notes are on the crystal's structure and ground state.", "The gap of a halide in r²SCAN is typically 25 to 35% too narrow, by our tests."], "values": {"bulk_modulus_GPa": 64.6, "shear_modulus_GPa": 29.6, "young_modulus_GPa": 76.9, "poisson_ratio": 0.3, "elastically_stable": true, "elastic_constants_GPa": {"C11": 112, "C12": 44.4, "C13": 38.5, "C22": 106, "C23": 24.7, "C33": 152, "C44": 15.6, "C55": 22.2, "C66": 36.0}, "density_g_per_cm3": 3.77, "hydrostatic_bulk_modulus_GPa": 64.2, "bulk_modulus_bounds_GPa": [64.2, 65.0], "shear_modulus_bounds_GPa": [26.9, 32.3], "universal_anisotropy_index": 1.0, "bulk_over_shear_modulus": 2.19, "young_moduli_along_x_y_z_GPa": [88.4, 87.9, 137], "linear_compressibilities_along_x_y_z_per_TPa": [4.9, 6.37, 4.32], "longitudinal_sound_speed_km_per_s": 5.25, "transverse_sound_speed_km_per_s": 2.8, "mean_sound_speed_km_per_s": 3.13, "debye_temperature_K": 333, "minimum_lattice_thermal_conductivity_W_per_m_K": 0.77}, "structure": {"cell": {"a": 12.832, "b": 6.686, "c": 6.115}, "sites": [["Y", "8d", 0.0915, 0.1706, 0.0086], ["N", "4c", 0, 0.9869, 0.25], ["Cl", "4c", 0, 0.4922, 0.25], ["Cl", "8d", 0.2236, 0.1345, 0.3865]], "relaxed_in": "r²SCAN", "starting_structure": "a calculated one from the Materials Cloud three-dimensional crystals database, as copied in the data set Massive Atomic Diversity"}, "ground_state": {"method": "r²SCAN", "program": "dft", "energy_above_hull_meV_per_atom": 0, "magnetic_order": "none"}, "run_times": {"this_property": ["r²SCAN relaxation in a fixed cell for the elastic constants, 7 runs (24 atoms, 48 k-points): from 7 s (3 steps) to 29 s (5 steps) on 16 vCPUs (AMD EPYC), summing to 2.6 min."]}}